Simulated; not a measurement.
{"formula": "Zn2VO4", "space_group": "C2/m", "property": "orbital make-up of the electronic states", "method": {"name": "r²SCAN+U (U = 1 eV on V), with Löwdin's projections of the states", "program": "our DFT code", "known_error": "In our tests on eleven compounds of Cr to Ni, VASP's U, which acts on other orbitals than our DFT code's, gave the d states 1 to 9 points more of the valence edge, in one made the lowest empty state another band's, and moved the d states' centre up by up to 0.4 eV and the anion's p down by up to 0.6 in the five where those were compared, while another choice of orbitals often changes a share by 10 to 60% of itself."}, "notes": ["Our DFT code projects the states on free atoms' orbitals, made orthogonal by Löwdin's method, and our own script averages over energy, so counts and shares are approximate.", "A shell's centre is the mean energy of the middle 80% of its filled states, over all its element's atoms, and its marks are the means around their 10% and 90% points. Its count includes its share of the bonds, so a formally empty shell has one too.", "What a shell has below the lowest energy that is counted, as in the 2s bands of N, O and F, is left out, so its count can be short.", "In our tests against measurement (in arXiv:1505.05245 and arXiv:2007.11150), r²SCAN put the d states of Zn and Cd 1.6 to 3.2 eV too high.", "Energies are from the valence-band top, and states are counted down to −12 eV, or −17 for Zn 3d. A shell may have gaps between its marks, so its centre is a mean and needn't be a level. Weight in a distant band can pull a mark far out, and the centre too.", "The U lowers the filled states of the shell that it acts on and raises the empty ones, so these figures depend on its size.", "The shares of the highest filled and the lowest empty state are means over any states that are degenerate with them. Those within 0.3 eV can differ, since a flatter band nearby can outweigh that state.", "The rest of the states lies in shells that aren't named, such as most elements' outer s, or in no orbital, as between the atoms. Most metals' empty p shells aren't projected on, so their neighbours' counts and shares take in part of that weight.", "The remaining notes are on the crystal's structure and ground state.", "r²SCAN+U can choose the wrong magnetic order, or give one to a crystal that really has none.", "A U can give moments to a compound with one d electron that really has none, as it does the metal SrVO₃, and VO₂, whose ions really pair."], "caution": "The crystal's structure or ground state is in some doubt; see the notes after the results.", "values": {"filled_shells": {"Zn 3d": {"electrons_per_atom": 9.9, "centre_eV": -5.56, "lower_mark_eV": -6.6, "upper_mark_eV": -3.3}, "V 3d": {"electrons_per_atom": 2.9, "centre_eV": -3.27, "lower_mark_eV": -6.5, "upper_mark_eV": -0.3}, "O 2p": {"electrons_per_atom": 5.1, "centre_eV": -3.7, "lower_mark_eV": -6.6, "upper_mark_eV": -1.4}}, "shares_within_0.3_eV_of_the_valence_band_top_percent": {"V 3d": 66, "O 2p": 29, "Zn 3d": 1, "the rest": 3}, "shares_within_0.3_eV_of_the_conduction_band_bottom_percent": {"V 3d": 78, "O 2p": 17, "Zn 3d": 1, "the rest": 5}, "shares_of_the_highest_filled_state_percent": {"V 3d": 58, "O 2p": 38, "Zn 3d": 2, "the rest": 2}, "shares_of_the_lowest_empty_state_percent": {"V 3d": 76, "O 2p": 12, "Zn 3d": 1, "the rest": 11}, "other_spins_edge_below_the_valence_band_top_eV": 0.79, "other_spins_edge_above_the_conduction_band_bottom_eV": 0.8, "top_and_bottom_have_opposite_spins": false}, "structure": {"cell": {"a": 10.351, "b": 3.064, "c": 5.082, "beta": 114.78}, "sites": [["Zn", "4i", 0.3168, 0, 0.3391], ["V", "2a", 0, 0, 0], ["O", "4i", 0.1265, 0, 0.3917], ["O", "4i", 0.3902, 0, 0.0557]], "relaxed_in": "r²SCAN+U (U = 1 eV on V)", "starting_structure": "a calculated one from the Alexandria database"}, "ground_state": {"method": "r²SCAN+U", "program": "our DFT code", "energy_above_hull_meV_per_atom": 73, "magnetic_order": "ferromagnetic"}, "notes_on_the_results": {"notes": ["The remaining notes are on the crystal's structure and ground state.", "The crystal's relaxation moved far from the starting structure.", "Another structure of this formula, one from the Materials Project in space group Imma, lies 52 meV per atom below the crystal.", "The electrons with a U may settle in several states, and this is the lowest that a search found in this cell."]}, "run_times": {"this_property": ["Our DFT code, r²SCAN+U single point with density of states (7 atoms, 486 k-points, 4,332-point k-mesh for the density of states, spin-polarised): 42 s on 16 vCPUs (AMD EPYC)."]}}